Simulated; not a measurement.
{"formula": "Au2NbGa", "space_group": "P4/mmm", "property": "orbital make-up of the electronic states", "method": {"name": "r²SCAN, with Löwdin's projections of the states", "program": "our DFT code", "known_error": "In our tests on 61 crystals, our DFT code and VASP agreed within 0.05 eV on a centre and 1 point on a share nine times in ten, but another choice of orbitals often changes a share by 10 to 60% of itself, and typically moves a centre by 0.1 eV, or by 0.3 for an early metal's d and 0.7 for a metal's p."}, "notes": ["Our DFT code projects the states on free atoms' orbitals, made orthogonal by Löwdin's method, and our own script averages over energy, so counts and shares are approximate.", "A shell's centre is the mean energy of the middle 80% of its filled states, over all its element's atoms, and its marks are the means around their 10% and 90% points. Its count includes its share of the bonds, so a formally empty shell has one too.", "Energies are from the Fermi level, and states are counted down to −12 eV, or −17 for Nb 4d, Ga 4s and Ga 4p. A shell may have gaps between its marks, so its centre is a mean and needn't be a level. Weight in a distant band can pull a mark far out, and the centre too.", "Densities of states are of both spins, and are converged to about 5%, except beside narrow peaks and in dips. Those at the Fermi level are averaged over about 0.1 eV, so beside a steep edge they take in its tail.", "The rest of the states lies in shells that aren't named, such as most elements' outer s, or in no orbital, as between the atoms. Most metals' empty p shells aren't projected on, so their neighbours' counts and shares take in part of that weight.", "These states are calculated without spin–orbit coupling, which would split Au 5d."], "values": {"filled_shells": {"Au 5d": {"electrons_per_atom": 9.5, "centre_eV": -5.24, "lower_mark_eV": -6.6, "upper_mark_eV": -3.3}, "Nb 4d": {"electrons_per_atom": 4.3, "centre_eV": -2.28, "lower_mark_eV": -6.0, "upper_mark_eV": -0.3}, "Ga 4s": {"electrons_per_atom": 1.3, "centre_eV": -6.55, "lower_mark_eV": -10.4, "upper_mark_eV": -1.1}, "Ga 4p": {"electrons_per_atom": 2.3, "centre_eV": -4.46, "lower_mark_eV": -8.8, "upper_mark_eV": -0.6}}, "states_at_the_fermi_level_per_eV_per_atom": 0.45, "mean_states_per_eV_per_atom_in_ranges_from_the_fermi_level": {"−1.5 to 0 eV": 0.62, "−0.3 to 0 eV": 0.59, "0 to 0.3 eV": 0.39, "0 to 1.5 eV": 0.48}, "shares_at_the_fermi_level_percent": {"Nb 4d": 54, "Ga 4p": 16, "Au 5d": 13, "Ga 4s": 7, "the rest": 9}, "states_at_the_fermi_level_per_eV_per_atom_of_its_element": {"Au 5d": 0.12, "Nb 4d": 0.97, "Ga 4s": 0.14, "Ga 4p": 0.3}}, "structure": {"cell": {"a": 2.98, "c": 7.699}, "sites": [["Au", "2g", 0, 0, 0.2566], ["Nb", "1c", 0.5, 0.5, 0], ["Ga", "1d", 0.5, 0.5, 0.5]], "relaxed_in": "r²SCAN", "starting_structure": "a calculated one from the Alexandria database"}, "ground_state": {"method": "r²SCAN", "program": "our DFT code", "energy_above_hull_meV_per_atom": 120, "magnetic_order": "none"}, "notes_on_the_results": {"notes": ["Within 1.5 eV of the Fermi level the density of states, per eV and atom and averaged over about 0.1 eV, is highest (0.83) at +1.40 eV. Within 1.5 eV of the Fermi level it is lowest (0.37) at +1.15 eV."]}, "run_times": {"this_property": ["Our DFT code, r²SCAN single point with density of states (4 atoms, 720 k-points, 4,356-point k-mesh for the density of states): 38 s on 4 vCPUs (Intel Xeon)."]}}